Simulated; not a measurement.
{"formula": "PbSe", "space_group": "Cmcm", "property": "quasiparticle band gap", "method": {"name": "G₀W₀ from r²SCAN, without phonons or spin–orbit coupling, but for the values that name the coupling", "program": "dft", "known_error": "In our tests on nine simple compounds of Tl, Pb or Bi, G₀W₀ from r²SCAN was 0.3 eV too wide on average with spin–orbit coupling."}, "notes": ["For the gap with spin–orbit coupling, each band edge is moved as the coupling moves it in r²SCAN.", "The DFT code gives the quasiparticle levels, and our own scripts extrapolate them in plane waves and k-points and interpolate them onto a denser mesh of k-points.", "Coordinates of k are in the reciprocal axes of the conventional cell.", "The remaining notes are on the crystal's structure and ground state.", "A real form can lie above another if it is made at high pressure or temperature. DFT can also misrank two forms, as r²SCAN puts rutile above anatase, and hcp Co above bcc."], "caution": "Some of these results are doubtful; see the notes after them.", "structure": {"cell": {"a": 4.276, "b": 11.998, "c": 4.431}, "sites": [["Pb", "4c", 0, 0.1284, 0.25], ["Se", "4c", 0, 0.3624, 0.25]], "relaxed_in": "r²SCAN+rVV10", "starting_structure": "a calculated one from the Materials Project"}, "values": {"band_gap_eV": 1.47, "gap_type": "direct, or nearly so", "valence_top_at": "near k = (0, 1, 0.39)", "conduction_bottom_at": "near k = (0, 1, 0.39)", "least_direct_gap_eV": 1.47, "numerical_error_eV": 0.07, "quasiparticle_weight_at_valence_top": 0.77, "quasiparticle_weight_at_conduction_bottom": 0.8, "gap_between_the_same_states_in_r²SCAN_eV": 1.2, "gap_between_the_same_states_with_bare_exchange_eV": 5.2, "band_gap_with_spin_orbit_eV": 0.99, "gap_type_with_spin_orbit": "indirect, but nearly direct", "conduction_bottom_with_spin_orbit_at": "near k = (0.42, 1, 0)", "least_direct_gap_with_spin_orbit_eV": 1.03}, "measured": ["Measured on PbSe (cubic, Fm-3m): band gap 0.28 eV.", "Measured on PbSe (phase not stated): band gap 0.27 eV (bulk).", "Measured on PbSe (halite, Fm-3m): band gap 0.27 eV.", "Measured on PbSe (rocksalt, Fm-3m): smallest direct gap 0.29 eV (300 K).", "Measured on PbSe (rocksalt, Fm-3m): smallest direct gap 0.29 eV (300 K, direct)."], "ground_state": {"method": "r²SCAN+rVV10", "program": "dft", "energy_above_hull_meV_per_atom": 35, "band_gap_eV": 1.16, "band_gap_with_spin_orbit_eV": 0.69, "magnetic_order": "none"}, "notes_on_the_results": {"notes": ["G₀W₀ starts from r²SCAN without rVV10, whose gap on this structure is 1.18 eV.", "Other k-points, in another valley or along a flat band, lie so near an edge in energy that whether the gap is direct is too close to tell. Taken at face value, the conduction band is about as high at a point near k = (0.43, 0, 0) as at a point near k = (0, 1, 0.39).", "In r²SCAN+rVV10 the conduction-band bottom is at a point near k = (0.19, 1, 0), where G₀W₀'s band is too near its own bottom to tell which is lower.", "On 144 k-points, with the screening and the empty bands cut off at 100 eV, G₀W₀'s gap is an unconverged 1.31 eV. Extrapolating the mesh, from 75 and 144 points, changes that by −0.01 eV. Extrapolating the basis, by runs with harder PAW files and cutoffs of up to 260 eV on a coarser mesh, and by a remainder that is fitted to higher cutoffs in small cells, changes it by +0.17 eV. An edge lies between the mesh's points, where the correction is interpolated. The numerical error is about ±0.07 eV, mostly from the basis.", "The remaining notes are on the crystal's structure and ground state.", "The crystal lies 35 meV per atom above another structure of this formula, a measured one (COD 9011360) in space group Fm-3m."]}, "run_times": {"this_property": ["G₀W₀@r²SCAN quasiparticle energies with their ground state, 5 runs (4 atoms): from 9 s (2×2×2 k-mesh, 288 bands, 100 eV screening cutoff) to 43 s (2×2×2 k-mesh, 1,120 bands, 260 eV screening cutoff) on 4 vCPUs (AMD EPYC), summing to 98 s.", "G₀W₀@r²SCAN quasiparticle energies with their ground state (4 atoms, 144 k-points, 288 bands, 100 eV screening cutoff): 15 s on 16 vCPUs (AMD EPYC).", "r²SCAN+rVV10 single point with band energies, 2 runs (4 atoms, 72 k-points): 6 s (bands at 5 k-points) and 9 s (bands at 46 k-points) on 4 vCPUs (AMD EPYC).", "r²SCAN single point, 2 runs (4 atoms): 4 s (72 k-points) and 9 s (420 k-points) on 4 vCPUs (Intel Xeon 6975P-C).", "r²SCAN single point with band energies, 3 runs (4 atoms, 72 k-points): from 5 s (bands at 40 k-points) to 11 s (bands at 104 k-points) on 4 vCPUs (Intel Xeon), summing to 21 s.", "r²SCAN+SOC single point with band energies (4 atoms, 72 k-points, with a search for the band edges over many further k-points): 20 s on 4 vCPUs (Intel Xeon Platinum 8488C).", "Together these used 15 vCPU-minutes."]}}